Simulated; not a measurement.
{"formula": "Ca2PtGe2Si", "space_group": "Fmmm", "property": "band gap", "method": {"name": "HSE06, without phonons or spin–orbit coupling", "program": "dft", "known_error": "In our tests HSE06 closed several narrow gaps, of up to 0.3 eV, and an optical one of 0.75 eV. A zero can also be false where the real crystal has a lower symmetry."}, "structure": {"cell": {"a": 8.33, "b": 8.619, "c": 14.447}, "sites": [["Ca", "8f", 0.25, 0.25, 0.25], ["Ca", "8h", 0, 0.2415, 0], ["Pt", "8i", 0, 0, 0.1708], ["Ge", "16n", 0.2464, 0, 0.4144], ["Si", "8i", 0, 0, 0.3307]], "relaxed_in": "r²SCAN", "starting_structure": "a calculated one from the Open Quantum Materials Database"}, "values": {"band_gap_eV": 0.0, "band_gap_with_spin_orbit_eV": null}, "ground_state": {"method": "r²SCAN", "program": "dft", "energy_above_hull_meV_per_atom": 8, "band_gap_eV": 0.0, "band_gap_with_spin_orbit_eV": 0.0, "magnetic_order": "none"}, "notes_on_the_results": {"notes": ["HSE06 with spin–orbit coupling wasn't run, since so plain a metal would have no gap with it either."]}, "run_times": {"this_property": ["HSE06 single point with band energies (12 atoms, 75 k-points, bands at 9 k-points): 29 s on 16 vCPUs (AMD EPYC)."]}}